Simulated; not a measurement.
{"formula": "MgAl2TeO6", "space_group": "C2/c", "property": "phonon spectrum", "method": {"name": "harmonic phonons by finite displacements in r²SCAN", "program": "The DFT code for the forces and phonopy 4.13 for the interpolation, with our own scripts for the force constants and sums", "known_error": "In our tests of r²SCAN on insulators without moments, the highest optical frequency at Γ, without any longitudinal shift, was typically 1.3% from the measured one (91 crystals) and the entropy at 298 K 1.2% (62), with nine in ten within about 6 and 4%, but one soft polar mode was 30% too low."}, "notes": ["The force constants are from frozen waves at 6 distinct wavevectors, on a superlattice that is at least 10 Å across.", "The LO–TO splitting is from Born charges and ε∞ found by perturbation theory with r²SCAN.", "The optical frequencies at Γ are without the shift of the longitudinal modes.", "The sums over the modes are given whether or not the crystal survives to each temperature, and leave out anharmonicity and thermal expansion.", "An instability between the calculated wavevectors could be missed, as could a weak one to a uniform strain.", "The Debye temperature is that of a Debye spectrum with the same mean frequency, and can lie far from the usual one, which rests on the sound waves.", "The dispersion's lines are in the reciprocal axes of the conventional cell, and run from Γ up to the wave that doubles the primitive cell. A point with * is interpolated, which is least sure for the lowest branches, and can make a real mode imaginary. At ζ = 0 the longitudinal modes have their shift for that direction.", "Wavevectors q are in the reciprocal axes of the conventional cell.", "The values leave out spin–orbit coupling.", "The remaining notes are on the crystal's structure and ground state.", "The gap in r²SCAN is typically 20 to 30% too narrow, by our tests."], "structure": {"cell": {"a": 10.083, "b": 8.618, "c": 5.475, "beta": 104.35}, "sites": [["Mg", "4e", 0, 0.0938, 0.25], ["Al", "8f", 0.2089, 0.405, 0.2597], ["Te", "4e", 0, 0.7186, 0.25], ["O", "8f", 0.1047, 0.1087, 0.6469], ["O", "8f", 0.1198, 0.2398, 0.1125], ["O", "8f", 0.1653, 0.4454, 0.54]], "relaxed_in": "r²SCAN", "starting_structure": "a calculated one from the Alexandria database"}, "values": {"has_imaginary_modes": false, "highest_frequency_cm-1": 962, "optical_frequencies_at_gamma_cm-1": [103, 114, 138, 142, 154, 164, 166, 193, 206, 214, 234, 243, 249, 266, 274, 277, 279, 280, 288, 311, 319, 323, 332, 344, 345, 373, 378, 392, 395, 401, 412, 415, 424, 446, 458, 492, 503, 508, 530, 535, 540, 549, 613, 637, 637, 662, 669, 678, 700, 747, 757, 761, 785, 875, 878, 880, 884], "highest_longitudinal_frequency_at_gamma_cm-1": 962, "frequencies_at_zone_boundary_cm-1": {"q = (1/2, 1/2, 0)": [64, 91, 93, 98, 122, 147, 148, 159, 170, 174, 189, 193, 225, 231, 245, 248, 257, 267, 281, 285, 294, 305, 311, 319, 323, 340, 346, 350, 370, 380, 396, 400, 411, 412, 418, 432, 447, 451, 491, 494, 515, 519, 539, 552, 585, 588, 636, 653, 668, 676, 709, 733, 752, 762, 776, 798, 878, 880, 886, 892], "q = (1, 0, 0)": [91, 91, 105, 123, 129, 153, 154, 169, 175, 179, 184, 201, 216, 235, 240, 247, 259, 262, 277, 295, 296, 297, 323, 327, 327, 334, 346, 346, 354, 372, 388, 412, 414, 422, 424, 426, 431, 452, 484, 488, 505, 532, 554, 555, 566, 586, 619, 662, 668, 701, 721, 727, 747, 756, 759, 827, 871, 878, 880, 897], "q = (0, 0, 1/2)": [96, 96, 116, 116, 131, 131, 144, 144, 186, 186, 216, 216, 222, 222, 244, 244, 252, 252, 274, 274, 291, 291, 317, 317, 342, 342, 348, 348, 368, 368, 399, 399, 403, 403, 418, 418, 451, 451, 515, 515, 527, 527, 565, 565, 604, 604, 611, 611, 657, 657, 695, 695, 746, 746, 785, 785, 888, 888, 925, 925], "q = (1/2, 1/2, 1/2)": [101, 107, 112, 123, 147, 148, 160, 166, 185, 189, 200, 203, 217, 229, 240, 242, 254, 257, 268, 276, 289, 300, 315, 317, 330, 346, 354, 359, 367, 374, 375, 388, 398, 400, 431, 438, 443, 451, 502, 512, 518, 519, 555, 558, 586, 592, 620, 621, 665, 671, 695, 700, 752, 757, 775, 797, 893, 895, 909, 909], "q = (1, 0, 1/2)": [118, 118, 128, 128, 136, 136, 170, 170, 193, 193, 212, 212, 230, 230, 235, 235, 248, 248, 261, 261, 289, 289, 331, 331, 336, 336, 358, 358, 367, 367, 381, 381, 399, 399, 429, 429, 468, 468, 492, 492, 514, 514, 539, 539, 575, 575, 635, 635, 672, 672, 703, 703, 763, 763, 785, 785, 892, 892, 904, 904]}, "dispersion_cm-1": {"(ζ, 0, 0)": {"ζ = 0": [0, 0, 0, 103, 114, 138, 143, 154, 164, 166, 193, 206, 214, 234, 243, 249, 275, 277, 279, 280, 288, 311, 319, 323, 331, 337, 344, 345, 373, 378, 392, 395, 408, 412, 422, 424, 446, 458, 492, 503, 521, 530, 535, 540, 581, 613, 637, 637, 669, 678, 700, 747, 757, 759, 785, 813, 875, 879, 880, 884], "ζ = 1/2*": [60, 63, 100, 110, 121, 144, 150, 154, 166, 181, 187, 200, 203, 240, 242, 244, 271, 272, 280, 281, 298, 309, 316, 323, 332, 336, 345, 353, 355, 381, 387, 407, 410, 410, 419, 435, 435, 446, 497, 502, 502, 528, 546, 550, 585, 592, 628, 649, 670, 689, 711, 737, 746, 762, 772, 820, 873, 879, 880, 891], "ζ = 1": [91, 91, 105, 123, 129, 153, 154, 169, 175, 179, 184, 201, 216, 235, 240, 247, 259, 262, 277, 295, 296, 297, 323, 327, 327, 334, 346, 346, 354, 372, 388, 412, 414, 422, 424, 426, 431, 452, 484, 488, 505, 532, 554, 555, 566, 586, 619, 662, 668, 701, 721, 727, 747, 756, 759, 827, 871, 878, 880, 897]}, "(0, ζ, 0)": {"ζ = 0": [0, 0, 0, 103, 114, 138, 142, 154, 164, 166, 193, 214, 233, 234, 243, 249, 266, 275, 277, 279, 280, 288, 311, 321, 323, 332, 344, 345, 378, 388, 395, 401, 412, 415, 420, 424, 458, 469, 503, 503, 508, 530, 535, 549, 554, 613, 637, 653, 662, 669, 700, 747, 755, 757, 761, 789, 878, 880, 884, 906], "ζ = 1/2*": [62, 82, 104, 106, 122, 136, 146, 151, 162, 170, 197, 206, 226, 235, 244, 250, 252, 267, 273, 284, 288, 305, 311, 315, 334, 339, 345, 356, 366, 381, 398, 402, 404, 416, 421, 422, 455, 461, 485, 500, 509, 521, 539, 555, 561, 603, 635, 659, 663, 683, 700, 744, 755, 756, 757, 806, 878, 880, 880, 901], "ζ = 1": [91, 91, 105, 123, 129, 153, 154, 169, 175, 179, 184, 201, 216, 235, 240, 247, 259, 262, 277, 295, 296, 297, 323, 327, 327, 334, 346, 346, 354, 372, 388, 412, 414, 422, 424, 426, 431, 452, 484, 488, 505, 532, 554, 555, 566, 586, 619, 662, 668, 701, 721, 727, 747, 756, 759, 827, 871, 878, 880, 897]}, "(0, 0, ζ)": {"ζ = 0": [0, 0, 0, 103, 114, 138, 154, 154, 166, 184, 193, 206, 214, 236, 243, 249, 269, 275, 277, 279, 281, 288, 311, 319, 323, 334, 344, 345, 373, 378, 392, 395, 410, 412, 424, 446, 458, 492, 503, 505, 530, 535, 540, 549, 585, 613, 637, 637, 667, 669, 678, 700, 747, 757, 772, 785, 875, 880, 884, 961], "ζ = 1/4*": [58, 61, 98, 112, 126, 142, 150, 154, 168, 185, 192, 213, 229, 229, 240, 248, 254, 259, 271, 273, 281, 282, 322, 330, 335, 340, 344, 352, 365, 384, 389, 406, 407, 412, 412, 422, 439, 488, 512, 512, 525, 531, 548, 562, 581, 608, 626, 637, 653, 664, 688, 701, 745, 749, 779, 788, 885, 885, 892, 951], "ζ = 1/2": [96, 96, 116, 116, 131, 131, 144, 144, 186, 186, 216, 216, 222, 222, 244, 244, 252, 252, 274, 274, 291, 291, 317, 317, 342, 342, 348, 348, 368, 368, 399, 399, 403, 403, 418, 418, 451, 451, 515, 515, 527, 527, 565, 565, 604, 604, 611, 611, 657, 657, 695, 695, 746, 746, 785, 785, 888, 888, 925, 925]}}, "density_of_states": {"bin_width_cm-1": 50, "percent_of_modes": [0, 3, 7, 8, 9, 9, 9, 9, 8, 4, 7, 4, 3, 5, 3, 5, 1, 5, 2, 0]}, "mean_frequency_cm-1": 424, "mean_frequency_by_element_cm-1": {"Mg": 308, "Al": 471, "Te": 184, "O": 468}, "debye_temperature_of_the_mean_frequency_K": 813, "widest_gap_cm-1": 44, "branch_groups": [{"branches": 56, "range_cm-1": [0, 827], "kinetic_energy_percent": {"O": 59, "Al": 20, "Mg": 11, "Te": 11}}, {"branches": 4, "range_cm-1": [871, 962], "kinetic_energy_percent": {"O": 76, "Al": 23}}], "zero_point_energy_meV_per_atom": 78.8, "vibrational_free_energy_meV_per_atom": {"50 K": 79, "100 K": 78, "200 K": 71, "298 K": 58, "600 K": -15, "1000 K": -167}, "vibrational_entropy_J_per_K_mol_atoms": {"50 K": 0.7, "100 K": 3.1, "200 K": 9.7, "298 K": 15.8, "600 K": 30.1, "1000 K": 42.0}, "isochoric_heat_capacity_J_per_K_mol_atoms": {"50 K": 1.7, "100 K": 6.0, "200 K": 13.2, "298 K": 17.5, "600 K": 22.5, "1000 K": 24.0}, "isochoric_specific_heat_at_298_K_J_per_g_K": 0.581, "mean_on_site_force_constant_N_per_m": {"Mg": 155, "Al": 436, "Te": 380, "O": 253}, "rms_displacement_along_one_axis_at_298_K_Å": {"Mg": 0.08, "Al": 0.067, "Te": 0.064, "O": 0.08}, "rms_displacement_along_one_axis_at_0_K_Å": {"Mg": 0.052, "Al": 0.043, "Te": 0.031, "O": 0.055}, "rms_displacement_by_axis_at_298_K_Å": {"Mg": {"a": 0.088, "b": 0.076, "c": 0.073}, "Al": {"a": 0.067, "b": 0.072, "c": 0.063}, "Te": {"a": 0.068, "b": 0.06, "c": 0.065}, "O": {"a": 0.083, "b": 0.082, "c": 0.077}}}, "ground_state": {"method": "r²SCAN", "program": "dft", "energy_above_hull_meV_per_atom": 72, "magnetic_order": "none"}, "notes_on_the_results": {"notes": ["The zone's boundary is listed only where a wave doubles the cell. The softest mode there has 44% of its kinetic energy on Te, 29% on O and 18% on Al."]}, "run_times": {"this_property": ["r²SCAN single point, 35 runs (20 atoms, 64 k-points): 17 to 30 s each on 4 vCPUs (AMD EPYC), summing to 14 min.", "r²SCAN single point, 107 runs (40 atoms, 32 k-points): 9 to 56 s each on 16 vCPUs, summing to 28 min.", "r²SCAN DFPT permittivity and Born charges with their ground state (20 atoms, 48 k-points, further k-points of its own for the field's response): 11 s on 16 vCPUs (AMD EPYC).", "phonopy, phonon spectrum and thermal properties from given force constants (20 atoms): 13 s on 4 vCPUs (Intel Xeon).", "phonopy, phonon density of states from given force constants (20 atoms): 6 s on 4 vCPUs (Intel Xeon).", "phonopy, phonon dispersion from given force constants (20 atoms): 2 s on 4 vCPUs (Intel Xeon).", "Together these used 8.5 vCPU-hours."]}}